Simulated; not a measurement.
{"formula": "NaAc3Co2O9", "space_group": "P321", "property": "relaxed structure and formation energy", "method": {"name": "r²SCAN+U (U = 2.3 eV on Co)", "program": "dft", "known_error": "On oxides and halides with a U in our tests, it missed measured formation enthalpies by 0.03 eV per atom and volumes by 1% on average."}, "notes": ["A learned potential took the relaxation's first steps, and DFT finished it. No distortion of lower symmetry was looked for, except any that an order of spins or orbitals brings, so the crystal may be unstable against one.", "The values with spin–orbit coupling rest on a further run, with no atom moved and the spins started along c. All the others leave it out.", "The hull is built from a list of measured and predicted phases of these elements, in the same method. Most of those were relaxed by a learned potential and then loosely by DFT, which in a few left the potential's cell as it was.", "The energies of the metals with a U, and of O₂, F₂ and Cl₂, each have a shift that is fitted to measured formation enthalpies.", "A label such as Ac1 counts that element's sites, in the structure's order.", "The formation energy is relative to bcc Na, Co's fitted energy, fcc Ac and O₂'s fitted energy.", "Our list of phases has no other structure of this formula, so none was compared.", "Actinium has no stable isotope, so this crystal is radioactive.", "Its gap is called direct or indirect in the zone of the magnetic cell, which is twice as large as the crystal's primitive cell and folds its bands.", "In our tests on oxides, the gap in r²SCAN with a U missed measured ones by 0.5 eV on average, and was about as often too wide as too narrow.", "r²SCAN+U can choose the wrong magnetic order, or give one to a crystal that really has none.", "With a U, an order of the d orbitals can distort a crystal far more than it really does."], "caution": "Some of these results are doubtful; see the notes after them.", "structure": {"cell": {"a": 5.551, "c": 6.848}, "sites": [["Na", "1a", 0, 0, 0], ["Co", "2d", "1/3", "2/3", 0.3361], ["Ac", "1b", 0, 0, 0.5], ["Ac", "2d", "1/3", "2/3", 0.8331], ["O", "3f", 0.4941, 0, 0.5], ["O", "6g", 0.1756, 0.8175, 0.1844]], "relaxed_in": "r²SCAN+U (U = 2.3 eV on Co)", "before_relaxation": {"source": "a calculated one from the Alexandria database", "space_group": "P-3m1", "cell": {"a": 5.585, "c": 6.899}, "sites": [["Na", "1a", 0, 0, 0], ["Co", "2d", "1/3", "2/3", 0.3332], ["Ac", "1b", 0, 0, 0.5], ["Ac", "2d", "1/3", "2/3", 0.8294], ["O", "3f", 0.5, 0, 0.5], ["O", "6i", 0.1785, 0.8215, 0.1844]]}}, "values": {"formation_energy_eV_per_atom": -2.519, "energy_above_hull_meV_per_atom": 13, "band_gap_eV": 1.27, "gap_is_direct": false, "least_direct_gap_eV": 1.47, "density_g_per_cm3": 8.78, "volume_Å3_per_atom": 12.18, "magnetic_order": "antiferromagnetic", "kind_of_order_is_decided_in_this_method": true, "net_moment_μB_per_formula_unit": 0.0, "formation_energy_with_spin_orbit_eV_per_atom": -2.514, "band_gap_with_spin_orbit_eV": 1.21, "dimensions_of_bonding": 3, "is_polar": false, "nearest_neighbours_Å": {"Co–O": 1.81, "Na–O": 2.14, "Ac–O": 2.74}, "neighbours": {"Na": "6 O at 2.14 Å [NaO₆ octahedron]", "Co": "6 O (3 at 1.81 and 3 at 1.96 Å) [CoO₆ octahedron]", "Ac1": "12 O (3 at 2.74, 6 at 2.76 and 3 at 2.81 Å) [AcO₁₂ cuboctahedron]", "Ac2": "12 O at 2.76 to 2.83 Å [AcO₁₂ cuboctahedron]", "O1": "2 Co at 1.96 Å (178° apart) and 4 Ac (1 at 2.74, 2 at 2.79 and 1 at 2.81 Å)", "O2": "1 Co at 1.81 Å, 1 Na at 2.14 Å and 4 Ac (2 at 2.76, 1 at 2.80 and 1 at 2.83 Å)"}, "shortest_distances_of_other_pairs_Å": {"Co–Ac": 3.4, "Na–Ac": 3.4, "Co–Co": 3.91, "Ac–Ac": 3.93, "Na–Co": 3.95}, "lowest_mixture_of_other_formulas": [{"formula": "Ac2O2(O2)", "space_group": "C2/m", "share_of_atoms": 0.4, "formation_energy_eV_per_atom": -3.186, "structure_is_by_analogy": true}, {"formula": "AcCoO3", "space_group": "C2/c", "share_of_atoms": 0.333, "formation_energy_eV_per_atom": -2.548, "structure_is_by_analogy": true}, {"formula": "NaCoO2", "space_group": "R-3m", "share_of_atoms": 0.267, "formation_energy_eV_per_atom": -1.532, "structure_is_from": "the Materials Project"}], "energy_above_that_mixture_meV_per_atom": 13}, "notes_on_the_results": {"notes": ["The crystal's structure is within 0.1 Å of space group P-3m1.", "The crystal's relaxation began in space group P-3m1 with 15 atoms in the primitive cell, and didn't keep that symmetry.", "Through its 6 O, Na shares faces with 8 Ac, and corners with 6 Co. Through its 6 O, Co shares faces with 8 Ac, and corners with 3 Na and 3 Co (Co–O–Co 178°). Through its 12 O, Ac1 shares faces with 2 Na, 6 Co and 6 Ac, and corners with 12 Ac. Through its 12 O, Ac2 shares faces with 3 Na, 5 Co and 6 Ac, and corners with 12 Ac.", "Occupations of the d shells' natural orbitals, out of 1 for each spin, with U = 2.3 eV on Co: Co, majority 1.00 × 3, 0.56, 0.55 and minority 0.99 × 2, 0.41, 0.40, 0.19.", "The electrons with a U may settle in several states, and this is the lowest that a search found in this cell. The orbitals with a U have less symmetry than the starting structure, and the atoms were free to follow."]}, "run_times": {"relaxation_and_ground_state": ["The learned potential PET-OMat, first guess at the structure, which DFT may not use (15 atoms): 14 s on 4 vCPUs (AMD EPYC).", "r²SCAN+U single point, 19 runs: from 20 s (15 atoms, 48 k-points, light settings) to 6.9 min (15 atoms, 48 k-points, spin-polarised) on 4 vCPUs, summing to 41 min.", "r²SCAN+U single point, 12 runs (spin-polarised, light settings): from 19 s (30 atoms, 30 k-points) to 2.6 min (15 atoms, 144 k-points) on 16 vCPUs, summing to 10 min.", "r²SCAN+U single point (30 atoms, 72 k-points, spin-polarised, light settings): 11 min on 32 vCPUs (Intel Xeon).", "r²SCAN+U search for the lowest filling of the orbitals, 4 runs (spin-polarised, light settings): from 25 s (30 atoms, 9 k-points) to 9.2 min (15 atoms, 18 k-points) on 4 vCPUs, summing to 23 min.", "r²SCAN+U relaxation, 7 runs (spin-polarised): from 95 s (15 atoms, 240 k-points, 2 steps) to 9.5 min (30 atoms, 120 k-points, 2 steps) on 16 vCPUs, summing to 31 min.", "r²SCAN+U relaxation (15 atoms, 480 k-points, spin-polarised, 2 steps): 5.3 min on 32 vCPUs (AMD EPYC).", "r²SCAN+U relaxation, unconverged (15 atoms, 180 k-points, spin-polarised, 30 steps): 17 min on 16 vCPUs (AMD EPYC).", "r²SCAN+U relaxation, with its SCF unconverged, 2 runs (15 atoms, spin-polarised): 4.0 min (480 k-points) and 4.2 min (240 k-points) on 16 vCPUs.", "r²SCAN+U single point with band energies, 3 runs (30 atoms, spin-polarised): from 26 s (16 k-points, bands at 12 k-points) to 97 s (120 k-points, bands at 64 k-points) on 16 vCPUs (AMD EPYC), summing to 3.5 min.", "r²SCAN+U+SOC single point with band energies (30 atoms, 16 k-points, bands at 12 k-points): 3.7 min on 16 vCPUs (AMD EPYC).", "Together these used 33 vCPU-hours."]}}